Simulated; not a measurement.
{"formula": "CaGa2As2", "space_group": "P6_3/mmc", "property": "point defect", "of": {"defect": "O on As's site"}, "method": {"name": "HSE06 supercell at one k-point, with the atoms held where r²SCAN left them after a search in PBEsol, and corrected for its size", "program": "VASP 6.6.1, with our DFT code for the band gap and the permittivities, and pydefect 0.10.1 for the correction"}, "notes": ["Charges from +1 to −3 were calculated, in a supercell of 70 atoms whose images lie 10.5 Å apart. There, at one mean-value k-point, away from Γ, VASP relaxed 22 defect structures with PBEsol, and then, with r²SCAN, the best at each charge that the defect held. A relaxation stops, often at its first step in the second functional, once it is predicted to gain under 4 meV more in the first or 8 meV in the second, and that gain is counted. One that runs out of steps may have up to 50 meV left. The size correction (after Kumagai and Oba) uses a static permittivity of 16 to 20 by axis, from our DFT code's perturbation theory with r²SCAN. That functional gives this crystal a direct gap of only 0.44 eV, so the permittivity is a rough one, from a coarse k-mesh that avoids the points of high symmetry.", "Only the nearest neighbours are listed, so longer bonds may be left out."], "caution": "Some of these results are doubtful; see the notes after them.", "values": {"host_band_gap_eV": 0.48}, "structure": {"cell": {"a": 3.975, "c": 16.729}, "sites": [["Ca", "2a", 0, 0, 0], ["Ga", "4f", "1/3", "2/3", 0.1769], ["As", "4f", "1/3", "2/3", 0.6153]], "relaxed_in": "r²SCAN", "starting_structure": "a guess, made by putting other elements into another crystal's structure, and relaxing or resizing it with learned potentials"}, "ground_state": {"method": "r²SCAN", "program": "our DFT code", "energy_above_hull_meV_per_atom": 0, "magnetic_order": "none"}, "notes_on_the_results": {"notes": ["VASP then ran HSE06 on two of the defect's structures and on the perfect cell, with the atoms held. Those are the states that were stable in r²SCAN or might become so, and the hybrid hasn't tested any other charge. The valence-band top is the perfect cell's highest level, moved by r²SCAN's step from its k-point to the true top, and the gap of 0.5 eV is HSE06's by our DFT code.", "As the Fermi level rises through the gap, the defect's charge seems to go from 0 to −1, then −2, then −3. (0/−1) isn't settled: at a charge of 0, not every starting structure settled in the search for a distortion that traps its hole. (−1/−2) isn't settled: at a charge of −2, its hole might trap itself in so polar a crystal, and no distortion that would trap it was calculated. The charge of −1 may not be stable at all, since the state at a charge of −2 may lie lower. (−2/−3) isn't settled: at a charge of −2, its hole might trap itself in so polar a crystal, and no distortion that would trap it was calculated. Whatever that state's energy, the charges −1 and −3 cross 0.05 eV above the valence-band top and 0.43 eV below the conduction-band bottom. It isn't known whether the defect can turn positive.", "Counting from the valence-band top, the study from r²SCAN's energies, in the same gap, has (0/−1) not settled; (−1/−2) not settled; (−2/−3) not settled. Not all of that study's levels are settled.", "At a charge of −1, it has 1 Ga at 1.96 Å and 3 Ca at 2.22 to 2.85 Å, where As had 3 Ga at 2.52 Å and 3 Ca at 3.00 Å (of which 2 Ga are now 3.07 to 3.13 Å away), and lies 1.1 Å off the site. At a charge of −3, it has 1 Ga at 1.99 Å and 3 Ca at 2.19 to 2.25 Å, where As had 3 Ga at 2.52 Å and 3 Ca at 3.00 Å (of which 2 Ga are now 3.39 Å away), and lies 1.3 Å off the site, and one Ga atom has moved 2.0 Å towards the defect's site.", "The remaining notes are on the crystal's structure and ground state.", "In r²SCAN, a gap as narrow as this crystal's is often half the real one, or less."], "on_the_method": {"known_error": "Twenty donors' levels were 0.13 eV from measured ones on average, but the eight deeper than 0.1 eV were 0.3 off and the worst 1.2."}}, "run_times": {"this_property": ["Our DFT code, r²SCAN single point (10 atoms, 72 k-points): 11 s on 4 vCPUs (Intel Xeon).", "Our DFT code, HSE06 single point with band energies, 2 runs (10 atoms, 98 k-points): 47 s (bands at 1 k-point) and 58 s (bands at 3 k-points) on 16 vCPUs (AMD EPYC).", "Our DFT code, r²SCAN single point with band energies (10 atoms, 128 k-points, bands at 4 k-points): 11 s on 4 vCPUs (Intel Xeon).", "Our DFT code, r²SCAN DFPT permittivity and Born charges with their ground state (10 atoms, 72 k-points): 87 s on 16 vCPUs (AMD EPYC).", "Our DFT code, r²SCAN DFPT Γ-point phonons with their ground state (10 atoms, 72 k-points): 12 min on 16 vCPUs (Intel Xeon).", "pydefect, finite-size charge corrections, 31 runs: 2 to 4 s each on 4 vCPUs, summing to 82 s.", "Its runs, timed or not, include those on the perfect crystal, and the semilocal search for the defect's structures."]}}